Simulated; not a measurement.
{"formula": "InAlTeO6", "space_group": "P-31c", "property": "orbital make-up of the electronic states", "method": {"name": "r²SCAN, with Löwdin's projections of the states", "program": "our DFT code", "known_error": "In our tests on 61 crystals, our DFT code and VASP agreed within 0.05 eV on a centre and 1 point on a share nine times in ten, but another choice of orbitals often changes a share by 10 to 60% of itself, and typically moves a centre by 0.1 eV, or by 0.3 for an early metal's d and 0.7 for a metal's p."}, "notes": ["Our DFT code projects the states on free atoms' orbitals, made orthogonal by Löwdin's method, and our own script averages over energy, so counts and shares are approximate.", "A shell's centre is the mean energy of the middle 80% of its filled states, over all its element's atoms, and its marks are the means around their 10% and 90% points. Its count includes its share of the bonds, so a formally empty shell has one too.", "What a shell has below the lowest energy that is counted, as in the 2s bands of N, O and F, is left out, so its count can be short.", "Energies are from the valence-band top, and states are counted down to −12 eV, or −17 for In 5s and Te 5s. A shell may have gaps between its marks, so its centre is a mean and needn't be a level. Weight in a distant band can pull a mark far out, and the centre too.", "The shares of the highest filled and the lowest empty state are means over any states that are degenerate with them. Those within 0.3 eV can differ, since a flatter band nearby can outweigh that state.", "The rest of the states lies in shells that aren't named, such as most elements' outer s, or in no orbital, as between the atoms.", "These states are calculated without spin–orbit coupling, which would split In 5p and Te 5p.", "The remaining notes are on the crystal's structure and ground state.", "The gap in r²SCAN is typically 20 to 30% too narrow, by our tests."], "values": {"filled_shells": {"In 5s": {"electrons_per_atom": 0.5, "centre_eV": -5.1, "lower_mark_eV": -7.0, "upper_mark_eV": -2.7}, "In 5p": {"electrons_per_atom": 0.7, "centre_eV": -3.49, "lower_mark_eV": -6.1, "upper_mark_eV": -1.8}, "Al 3p": {"electrons_per_atom": 0.6, "centre_eV": -3.56, "lower_mark_eV": -5.5, "upper_mark_eV": -1.8}, "Te 5s": {"electrons_per_atom": 0.7, "centre_eV": -9.11, "lower_mark_eV": -10.0, "upper_mark_eV": -8.0}, "Te 5p": {"electrons_per_atom": 1.3, "centre_eV": -5.1, "lower_mark_eV": -6.0, "upper_mark_eV": -3.2}, "O 2p": {"electrons_per_atom": 5.0, "centre_eV": -2.35, "lower_mark_eV": -5.6, "upper_mark_eV": -0.4}}, "shares_within_0.3_eV_of_the_valence_band_top_percent": {"O 2p": 98, "the rest": 2}, "shares_within_0.3_eV_of_the_conduction_band_bottom_percent": {"In 5s": 30, "O 2p": 21, "Te 5s": 19, "In 5p": 1, "the rest": 30}, "shares_of_the_highest_filled_state_percent": {"O 2p": 98, "In 5p": 1, "the rest": 2}, "shares_of_the_lowest_empty_state_percent": {"In 5s": 32, "Te 5s": 19, "O 2p": 17, "the rest": 32}}, "structure": {"cell": {"a": 4.998, "c": 9.197}, "sites": [["In", "2b", 0, 0, 0], ["Al", "2c", "1/3", "2/3", 0.25], ["Te", "2d", "2/3", "1/3", 0.25], ["O", "12i", 0.0031, 0.3611, 0.1371]], "relaxed_in": "r²SCAN", "starting_structure": "a calculated one from the Alexandria database"}, "ground_state": {"method": "r²SCAN", "program": "our DFT code", "energy_above_hull_meV_per_atom": 12, "magnetic_order": "none"}, "run_times": {"this_property": ["Our DFT code, r²SCAN single point with density of states (18 atoms, 108 k-points, 1,014-point k-mesh for the density of states): 14 s on 16 vCPUs (AMD EPYC)."]}}